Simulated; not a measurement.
{"step": "NO* → N* + O*", "face": "Mo₃Si(110)", "about": "Part of a network of reactions for the thermal atomic layer deposition of Mo3Si on itself. The slab was cut from the crystal at rev-vdW-DF2's lattice (a = 4.891 Å), and is 6.7 Å thick, with its lowest 44% of atoms held and Si outermost. In rev-vdW-DF2 it had the lowest surface energy of 15 endings of 5 low-index faces that aren't polar, each in its smallest cell, at chemical potentials midway between those of the film's equilibria with its two neighbouring solids. In rev-vdW-DF2's tests of this slab with Cl, CO and an adatom, a finer k-mesh than the energies' moved an energy of adsorption by up to 0.008 eV (0.5%), a wider cell (where the site was the same) by 0.005 eV (0.3%), and more held layers by 0.05 eV (3.1%), where the percentages are of those energies' mean size.", "method": "Plane-wave PAW DFT in our DFT code. rev-vdW-DF2 made the structures and vibrations, from starts that learned potentials proposed, and r²SCAN+rVV10, optB88-vdW and RPBE are single points on those structures. optB88-vdW is close kin to rev-vdW-DF2, so their agreement shows little, and RPBE has no dispersion, so it binds large fragments too weakly. A star marks what is adsorbed. Each fragment is alone in its cell on a clean face, where a film that grows is crowded and rough. Energies are electronic, with no zero-point energy unless they say so. The slab is Mo48Si24, with its lowest 32 atoms held, in a cell of 1.35 nm² by 22.5 Å, with a dipole correction. Its k-mesh is 2×2 shifted for structures and 3×3 shifted for energies, which are extrapolated from a Gaussian smearing of 0.2 eV. Each energy had a search for lower electronic states. rev-vdW-DF2's also tested for a magnet, and the other methods have spin only where it found one. Wavenumbers are with the slab held still, so by the reduced mass the stretch of a bond to one of its atoms is too low, by up to about half where that atom is much the lighter. Reactants and products are each at their lowest found, and apart, from runs that aren't among those timed here. Atoms count as bonded within 1.22 times the sum of their covalent radii plus 0.1 Å, and hollows of different stacking aren't told apart.", "search": "The learned potential PET-MAD began 18 scans and 40 guesses with the bonds half made, and refined the lowest, which it also tried at 24 other places. Another learned potential climbed from 32 copies of the lowest tops. DFT tried 3 of the lowest paths, and a lower one may exist. Moves between sites and conformers are taken to be faster than the step. One calculator jumped between all these structures, which is the likely cause of any warning on its trajectory's energy.", "known_errors": ["Against 15 barriers of small molecules on Ru, Rh, Ir and NiAl, derived from measurements (three are those of functionals that match molecular beams, one of them RPBE), the mean absolute error was 0.41 eV (46% of the mean size) in rev-vdW-DF2, 0.50 (55%) in r²SCAN+rVV10, 0.35 (39%) in optB88-vdW and 0.16 (18%) in RPBE. On average rev-vdW-DF2 put the 7 from the gas 0.56 eV (77%) too low, the 5 splittings on the surface 0.29 eV (31%) too low and the 3 recombinations 0.28 eV (22%) too high. In rev-vdW-DF2, 29 differences between them of over 0.2 eV (0.87 on average) were 58% off, and 86% had the right sign. So rev-vdW-DF2 missed our pass mark (0.2 eV and 25%, with differences under 50% off and 85% right in sign). RPBE met it. Trends between faces are barely tested. No measured case had a halogen, a precursor or a large ligand, or was on Mo or a silicide.", "A random 162 steps were searched again on PET-MAD alone, about three times as hard and from another seed. In rev-vdW-DF2 its top was over 0.1 eV lower (about 14% of a typical barrier) in 24, and that much higher in 11. Only 10 of the lower ones were converged saddles that lead to the products, and those were at most 0.5 eV lower.", "As a test of the program alone, VASP made r²SCAN+rVV10 single points on the same structures for 1099 steps of smaller fragments without spin. Its barriers differed from our DFT code's by a mean 0.004 eV (0.6% of their mean size), and by at most 0.03."], "outcome": "The top is a saddle that was converged on DFT's forces, with a negative curvature along its mode. DFT relaxations from its two sides gave the structures before and after it. Those could stop at 0.05 eV/Å, so either may be a shelf and no true minimum.", "top_above_the_reactants_eV": {"rev-vdW-DF2": 0.28, "r²SCAN+rVV10": 0.22, "optB88-vdW": 0.26, "RPBE": 0.61, "range": "0.39 eV, 114% of their mean size (0.06 eV without RPBE)"}, "reaction_energy_eV": {"rev-vdW-DF2": -2.05, "r²SCAN+rVV10": -2.21, "optB88-vdW": -2.15, "RPBE": -1.65, "range": "0.56 eV, 28% of their mean size (0.16 eV without RPBE)", "signs": "agree"}, "rates": {"about": "By transition-state theory, at kT/h over the highest in free energy of the top and the two sides, with no tunnelling, diffusion or count of equivalent paths. Where two fragments meet, a constant is per site, and is to be multiplied by both coverages. The adsorbate's atoms vibrate harmonically on a rigid slab, with imaginary modes and those under 50 cm⁻¹ raised to that, which understates the entropy of what is loosely bound.", "°C": [200, 300, 400], "forward": {"rev-vdW-DF2_zero_point_change_to_the_top_eV": -0.06, "rev-vdW-DF2_prefactor_over_the_top_at_300_°C_per_s": "6.4e+11", "log10_rate_constant_per_s": {"rev-vdW-DF2": [9.4, 9.8, 10.1], "r²SCAN+rVV10": [10.1, 10.4, 10.6], "optB88-vdW": [9.6, 10.0, 10.3], "RPBE": [5.9, 6.9, 7.7], "range": [4.2, 3.5, 2.9], "range_without_RPBE": [0.7, 0.6, 0.5]}}, "backward": {"rev-vdW-DF2_zero_point_change_to_the_top_eV": -0.02, "rev-vdW-DF2_prefactor_over_the_top_at_300_°C_per_s": "7.1e+12", "log10_rate_constant_per_s": {"rev-vdW-DF2": [-11.8, -7.5, -4.4], "r²SCAN+rVV10": [-12.8, -8.3, -5.2], "optB88-vdW": [-12.6, -8.2, -5.0], "RPBE": [-11.0, -6.8, -3.9], "range": [1.8, 1.5, 1.3], "range_without_RPBE": [1.0, 0.8, 0.8]}}}, "in_rev-vdW-DF2": {"apart": {"NO*": "N to 1 Mo", "N*": "N to 2 Mo and 1 Si", "O*": "O to 2 Mo and 1 Si"}, "along_the_path": {"before": {"eV_against_the_top_on_the_structures_mesh": -0.18, "parting_N1–O2_Å": 1.39, "bonded": "N to 2 Mo and 1 Si; O to 1 Mo"}, "top": {"eV_against_the_top_on_the_structures_mesh": 0.0, "parting_N1–O2_Å": 1.46, "bonded": "N to 1 Mo and 1 Si; O to 1 Mo and 1 Si"}, "after": {"eV_against_the_top_on_the_structures_mesh": -2.09, "parting_N1–O2_Å": 3.1, "bonded": "N to 1 Mo and 1 Si; O to 1 Mo and 1 Si"}}, "at_the_top": {"bonds_to_the_slab_Å": {"N1–Si(s)": [1.86], "N1–Mo(s)": [1.99], "O2–Mo(s)": [2.07], "O2–Si(s)": [2.25]}, "own_bonds_Å": {"N1–O2": 1.46}, "bader_charge_e": -1.63, "bader_charges_e": {"N1": -0.91, "O2": -0.71}, "work_function_eV": {"clean": 4.7, "with_it": 4.9}, "d_band_centre_of_the_bonded_atoms_when_clean_eV": -0.28, "largest_move_of_a_slab_atom_Å": 0.13, "wavenumbers_cm-1": "18 211 370 453 507 657", "structure_Å": "N1 0.00 0.00 1.01; O2 -0.61 -1.31 1.25; Mo(s) -0.81 0.95 -0.53; Si(s) 1.58 0.01 0.04; Mo(s) -0.08 -2.17 -0.55; Si(s) -2.49 -1.25 0.02"}}, "doubts": ["Some of these results are doubtful; see the notes after them."], "notes_on_the_results": {"doubts": ["On a rigid slab the saddle has no imaginary mode, so its lowest one is left out of the rates."]}, "run_times": ["a search for a fragment's poses with the learned potential PET-MAD (74 atoms): 108 s on 16 vCPUs (AMD EPYC).", "a search for a step's saddles with the learned potential PET-MAD (74 atoms): 900 s on 16 vCPUs (AMD EPYC).", "rev-vdW-DF2 search for a saddle and its ends in our DFT code, with the learned potential PET-MAD choosing the steps, 2 runs (74 atoms): 484 to 1,000 s each on 16 vCPUs (AMD EPYC, Intel Xeon).", "rev-vdW-DF2 relaxation of a slab in our DFT code (72 atoms): 31 s on 16 vCPUs (AMD EPYC).", "rev-vdW-DF2 single point on a slab in our DFT code, with a search for lower electronic states, 3 runs (72 to 74 atoms): 19 to 423 s each on 16 vCPUs (AMD EPYC).", "r²SCAN+rVV10 single point on a slab in our DFT code, with a search for lower electronic states, 2 runs (72 to 74 atoms): 95 to 138 s each on 16 vCPUs (AMD EPYC).", "optB88-vdW single point on a slab in our DFT code, with a search for lower electronic states, 2 runs (72 to 74 atoms): 30 to 151 s each on 16 vCPUs (AMD EPYC, Intel Xeon).", "RPBE single point on a slab in our DFT code, with a search for lower electronic states, 2 runs (72 to 74 atoms): 29 to 39 s each on 16 vCPUs (AMD EPYC).", "searches for saddles and their ends with a learned potential, and not DFT (74 atoms): 13 s on one shared H100.", "rev-vdW-DF2 force constants of an adsorbate by finite differences in our DFT code (74 atoms): 145 s on 16 vCPUs (AMD EPYC)."]}